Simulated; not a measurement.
{"molecule": "GeF2Cl2", "what": "The cross section and rate for the ionisation of dichlorodifluorogermane by electrons, with its polarisability, in the gas", "formula": "Cl2F2Ge", "about": "Each species is calculated as one molecule in vacuum, in its lowest form found. Molecules are chosen to fill series, and some have never been made.", "series": ["The ions of MF2Cl2, in the gas", "The ions of GeCl2X2, in the gas", "The ions of GeF2X2, in the gas", "The ions of GeFₙCl2, in the gas", "The ions of GeF₄₋ₙClₙ, in the gas", "The ions of GeF2Clₙ, in the gas"], "method": {"structure": "The lowest form found of the neutral, a singlet, from starts that the learned potential OrbMol-v2 proposed. It was relaxed in ωB97X-D3(BJ), in PySCF.", "cross_section": "The binary-encounter-Bethe (BEB) model of Kim and Rudd (Phys. Rev. A 50, 3954), a formula with no fitted constant, on the binding and kinetic energies of Hartree–Fock orbitals from PySCF 2.15.1. Those are in def2-TZVP. The level with the largest share (94%) of the orbital that ωB97X-D3(BJ)'s ion lacks is moved to ωB97M-V's vertical ionisation energy, as is any that lies above that, and the others keep Hartree–Fock's energies, which are often too deep. The rates depend strongly on those levels, so they're rougher than the peak. It's the total over all the ions that a collision gives, but leaves out excitation followed by autoionisation. Orbitals of like energies are listed together. Atoms beyond Ne have that basis uncontracted, and SBKJC core potentials, after Huo and Kim (Chem. Phys. Lett. 319, 576). Ionisation from those cores is left out.", "on_G₀W₀'s_levels": "The same sum, on ωB97X-D3(BJ)'s orbitals in that basis, with their binding energies from PySCF's G₀W₀ (density-fitted, by analytic continuation), and with no level moved. Each estimates a band of the photoelectron spectrum, without spin–orbit coupling, though beyond about 20 eV a real band often breaks up into satellites. Levels that DFT puts deeper than 40 eV only keep DFT's energies, and are marked so. A level's make-up is Löwdin's, in the free atoms' orbitals.", "dipole_and_polarisability": "ωB97M-V without its VV10 term, in PySCF, with all electrons in x2c-TZVPPall and diffuse functions. The polarisability is the electronic part alone, from the dipole in small static fields."}, "checks_against_measurements": ["On 13 measured peak cross sections of main-group molecules (etchants, CO2 and halides of Si, Ga, Ge and Sn), BEB on Hartree–Fock's levels is off by a mean of 1.54 Å² (20.6%), and it misses the limits that were set beforehand (20% in values, 50% in their differences, and 85% of those with the right sign). Its mean signed error is -9.8%, and its largest is 3.71 Å². Its differences between related molecules are 38% off, and 10 of the 11 that are clearly not zero have the right sign. On those 13, BEB on G₀W₀'s levels is off by 22.7%, and misses the limits too. On 7 more (alcohols, oxides of nitrogen and C2H2), which are too few to judge, the two are off by 12.5% and 20.6%, or 16.1% and 19.5% with a rough value for SiMe4.", "The rates, and the cross sections away from the peak, aren't checked.", "On 240 measured photoelectron bands up to 20 eV, of 50 small closed-shell molecules with no metal (matched in order), G₀W₀ is off by a mean of 0.24 eV (1.6%) and at most 1.0 eV, which passes the limit of 3% that was set beforehand. On 58 measured first bands of closed shells, many with heavy atoms, G₀W₀ is off by a mean of 0.15 eV (1.3%) and at most 0.5 eV, which passes the limit of 3% that was set beforehand. Radicals' aren't checked.", "On 16 measured polarisabilities (of hydrides, halides, three metallocenes and OsO4), ωB97M-V is off by a mean of 0.31 Å³ (3.6%), which passes the limit of 6% that was set beforehand, as do its trends. It had no case like this one, so this counts as unchecked."], "vertical_ionisation_energy_eV": {"ωB97M-V": 12.72, "PBE0-D3(BJ)": 12.38, "r²SCAN-D4": 12.15, "B2GP-PLYP-D3(BJ)": 12.65, "CCSD(T)": 12.81}, "Hartree–Fock_orbitals_[binding_eV,kinetic_eV,electrons]": [[13.6, 24.6, 2, "moved to the ionisation energy"], [13.9, 24.5, 2], [14.2, 24.9, 4], [15.3, 31.8, 2], [16.9, 44.7, 2], [17.8, 86.2, 2], [18.2, 83.2, 2], [18.9, 71.6, 4], [19.3, 74.7, 2], [21.9, 53.7, 2], [30.7, 14.8, 2], [31.4, 14.3, 2], [43.4, 102.9, 4], [716.0, 1013.4, 4]], "BEB_cross_section_Å²": {"15 eV": 0.366, "20 eV": 2.13, "30 eV": 5.35, "50 eV": 8.42, "70 eV": 9.38, "100 eV": 9.48, "200 eV": 7.93, "500 eV": 4.85, "1000 eV": 2.99}, "its_peak": {"eV": 87, "Å²": 9.54}, "BEB_rate_coefficient_for_Maxwellian_electrons_m³_per_s": {"kT = 2 eV": {"value": 5.8e-17, "with_the_methods'_highest_and_lowest_ionisation_energies": [5.7e-17, 6.8e-17]}, "kT = 3 eV": {"value": 7.8e-16, "with_the_methods'_highest_and_lowest_ionisation_energies": [7.7e-16, 8.5e-16]}, "kT = 5 eV": {"value": 7.4e-15, "with_the_methods'_highest_and_lowest_ionisation_energies": [7.4e-15, 7.8e-15]}, "kT = 10 eV": {"value": 5.1e-14, "with_the_methods'_highest_and_lowest_ionisation_energies": [5.1e-14, 5.2e-14]}}, "on_G₀W₀'s_levels": {"G₀W₀_levels_[binding_eV,kinetic_eV,electrons,make-up]": [[13.0, 25.9, 4, "98% Cl 3p"], [13.4, 29.2, 2, "87% Cl 3p"], [13.6, 25.6, 2, "93% Cl 3p"], [14.5, 46.9, 2, "61% Cl 3p, 34% F 2p"], [15.5, 66.8, 2, "70% F 2p, 26% Cl 3p"], [15.7, 84.4, 4, "96% F 2p"], [16.8, 56.1, 4, "59% F 2p, 24% Cl 3p"], [17.3, 74.4, 2, "84% F 2p"], [20.0, 46.8, 2, "43% F 2p, 22% Ge 4s"], [26.1, 14.9, 2, "85% Cl 3s"], [27.0, 14.9, 2, "78% Cl 3s"], [37.3, 102.9, 4, "88% F 2s"], [674.2, 1012.9, 4, "100% F 1s", "DFT's"]], "BEB_cross_section_Å²": {"15 eV": 0.538, "20 eV": 2.71, "30 eV": 6.31, "50 eV": 9.66, "70 eV": 10.6, "100 eV": 10.7, "200 eV": 8.87, "500 eV": 5.4, "1000 eV": 3.32}, "its_peak": {"eV": 85, "Å²": 10.8}, "BEB_rate_coefficient_for_Maxwellian_electrons_m³_per_s": {"kT = 2 eV": 7.7e-17, "kT = 3 eV": 1e-15, "kT = 5 eV": 9.2e-15, "kT = 10 eV": 6e-14}, "agreement": "Its first level, at 12.94 eV, is 2% above ωB97M-V's vertical ionisation energy without its spin–orbit shift. Its peak is 13% above that on Hartree–Fock's levels, and its rate at kT = 3 eV is 29% above theirs."}, "in_ωB97M-V": {"dipole_moment_D": 1.32, "mean_polarisability_Å³": 8.19}, "atoms_in_ωB97X-D3(BJ)_Å": "Ge 0.000 0.000 0.000; F 1.268 -0.901 -0.706; F 0.567 1.605 0.130; Cl -0.404 -0.747 1.912; Cl -1.665 -0.046 -1.266", "run_times": ["ωB97X-D3(BJ) relaxations of a neutral species, with its vibrations, and its single points in four functionals and with spin–orbit coupling, and its ions at that structure, its Hartree–Fock orbitals and its dipole in small fields, in PySCF (5 atoms): 568 s on 4 vCPUs (AMD EPYC).", "ωB97X-D3(BJ) single points of a neutral and its cation, with the neutral's Hartree–Fock orbitals and G0W0 levels, in PySCF (5 atoms): 49 s on 4 vCPUs (Intel Xeon)."]}